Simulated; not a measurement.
{"formula": "Nb4Co4Si7", "space_group": "I4/mmm", "property": "surface energy and work function", "of": {"face": "(1 0 1)", "terminations": ["NbSi2 (out of NbSi3), with 2 Co at 0.47 Å beneath it as cut", "Si (out of NbSi3), with Si at 0.23 Å beneath it as cut"]}, "method": {"name": "r²SCAN on a slab", "program": "dft", "known_error": "In our r²SCAN tests, work functions were 0.2 eV too low on average and up to 0.7 (37 faces of 16 crystals), and five elements' mean surface energies within 21% of measurement; compounds' are untested."}, "notes": ["The slab has no spin, so any moment that Co would take up at the face is left out.", "The surface stress is rough: in our test on one face of a metal, it went from 0.8 to 1.9 N/m with the mesh and the thickness.", "The cut shares one plane's atoms unevenly between the two sides, and a face that ends in a whole plane can have very different values.", "The cut breaks 17.9 Nb–Si (2.67 to 2.82 Å), 14.3 Co–Si (2.29 to 2.33 Å), 9.5 Nb–Co (2.99 Å), 9.5 Nb–Nb (3.07 Å), 4.8 Co–Co (2.47 Å) and 1.2 Si–Si (2.48 Å) bonds per nm², for the two new faces together.", "The slab's two sides differ, so its energy and stress are their means, and any pair of numbers is in the order of the terminations.", "The slab is bare and stoichiometric. A learned potential (PET-OMat) chose its cut and starting positions, from which r²SCAN relaxed it, with its middle held. A reconstruction may have been missed, and no other thickness was tried."], "values": {"mean_surface_energy_J_per_m2": 2.46, "work_function_eV": [4.6, 4.55], "mean_tensile_surface_stress_averaged_over_directions_N_per_m": 2.1, "outer_atoms_move_out_from_slab_middle_A": [{"Si": -0.02, "Nb": -0.2}, {"Si": -0.09}]}, "structure": {"cell": {"a": 12.49, "c": 4.948}, "sites": [["Nb", "8h", 0.3659, 0.3659, 0], ["Nb", "8i", 0.1916, 0, 0], ["Co", "16k", 0.1487, 0.6487, 0.25], ["Si", "4e", 0, 0, 0.2508], ["Si", "8h", 0.2092, 0.2092, 0], ["Si", "8i", 0.4054, 0, 0], ["Si", "8j", 0.2007, 0.5, 0]], "relaxed_in": "r²SCAN", "starting_structure": "a calculated one from the Materials Project", "slab": {"atoms": 90, "thickness_A": 13.8, "surface_cell": {"a": 9.17, "b": 9.17, "gamma": 85.8}}}, "ground_state": {"method": "r²SCAN", "program": "dft", "energy_above_hull_meV_per_atom": 0, "magnetic_order": "none"}, "notes_on_the_results": {"notes": ["Another cut of this face gives 2.5 J/m², as the mean of its two sides."]}, "run_times": {"this_property": ["The learned potential PET-OMat, first guess at the structure, which DFT may not use (30 atoms): 14 s on 4 vCPUs (AMD EPYC).", "The learned potential PET-OMat, screening and relaxations of candidate slabs, 4 runs: from 53 s (at most 112 atoms, 1 face) to 3.1 min (at most 200 atoms, 6 faces) on 16 vCPUs (AMD EPYC), summing to 7.2 min.", "r²SCAN relaxation in a fixed cell, 5 runs (cell with vacuum): from 73 s (60 atoms, 24 k-points, 6 steps) to 5.5 min (60 atoms, 32 k-points, 5 steps) on 16 vCPUs, summing to 16 min.", "r²SCAN single point, 4 runs: from 2.7 min (60 atoms, 55 k-points, cell with vacuum) to 8.0 min (30 atoms, 528 k-points) on 4 vCPUs (Intel Xeon), summing to 19 min.", "r²SCAN single point, 4 runs (cell with vacuum): from 96 s (90 atoms, 36 k-points) to 4.6 min (60 atoms, 66 k-points) on 16 vCPUs, summing to 14 min.", "Together these used 11 vCPU-hours.", "These runs were for 5 cuts of its faces together."]}}